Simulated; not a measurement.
{"series": "Adatoms on Ta(110) under 1.5% of biaxial tension", "what_changes": "the adatom", "about": "These values are gathered from the members' own records, and the series may have further members that aren't given here. A pair of members is compared in the methods that have both. The methods disagree on it if two put it in opposite orders, each by more than any stated margin, and it's otherwise too close to tell if one is within that margin. Signs are counted likewise. A percentage is null where the mean size is within the margin. Agreement between methods doesn't show that they're right.", "quantities": [{"quantity": "barrier for hopping, in the easiest direction, in eV", "methods_and_checks": ["Plane-wave PAW in the DFT code. Sites and paths were searched on a learned potential that was corrected to each member's first method, and were converged in every semilocal one, while any hybrid's values are single points. A barrier for hopping is the highest saddle on the lowest route that was found from the adatom's lowest site to a copy of it, less that site's energy. On flat faces, mostly of metals, r²SCAN+rVV10's barriers have a median error of 26% against 87 measurements, which misses our mark of 20%. No strained, capped, alloyed or partly covered metal was among them."], "members": [{"member": "Al", "r²SCAN+rVV10": 0.472, "PBEsol": 0.455, "RPBE": 0.44}, {"member": "Ti", "note": "Its own record lists a doubt.", "r²SCAN+rVV10": 0.233, "PBEsol": 0.337, "RPBE": 0.287}, {"member": "Mn", "r²SCAN+rVV10": 0.332, "PBEsol": 0.428, "RPBE": 0.36}, {"member": "Co", "note": "Its own record lists a doubt.", "r²SCAN+rVV10": 0.503, "PBEsol": 0.607, "RPBE": 0.531}, {"member": "Ni", "r²SCAN+rVV10": 0.515, "PBEsol": 0.531, "RPBE": 0.479}, {"member": "Cu", "r²SCAN+rVV10": 0.331, "PBEsol": 0.351, "RPBE": 0.292}, {"member": "Mo", "r²SCAN+rVV10": 0.68, "PBEsol": 0.692, "RPBE": 0.666}, {"member": "Ru", "r²SCAN+rVV10": 0.7, "PBEsol": 0.716, "RPBE": 0.669}, {"member": "Ag", "r²SCAN+rVV10": 0.291, "PBEsol": 0.304, "RPBE": 0.24}, {"member": "W", "r²SCAN+rVV10": 0.856, "PBEsol": 0.858, "RPBE": 0.822}, {"member": "Ir", "r²SCAN+rVV10": 0.817, "PBEsol": 0.828, "RPBE": 0.768}, {"member": "Pt", "r²SCAN+rVV10": 0.685, "PBEsol": 0.695, "RPBE": 0.622}, {"member": "Au", "r²SCAN+rVV10": 0.414, "PBEsol": 0.418, "RPBE": 0.335}], "agreement": {"margin": 0.02, "all methods": {"on_each_member's_sign": {"agree": 13, "disagree": 0}, "on_each_pair's_order": {"agree": 70, "disagree": 2, "too_close_to_tell": 6}}, "PBEsol against r²SCAN+rVV10": {"on_each_member's_sign": {"agree": 13, "disagree": 0}, "on_each_pair's_order": {"agree": 70, "disagree": 1, "too_close_to_tell": 7}, "mean_difference": 0.0301, "mean_absolute_difference_as_percent_of_the_mean_size": 6.2, "mean_absolute_difference_in_changes_between_members_as_percent_of_their_mean_size": 17.4}, "RPBE against r²SCAN+rVV10": {"on_each_member's_sign": {"agree": 13, "disagree": 0}, "on_each_pair's_order": {"agree": 70, "disagree": 2, "too_close_to_tell": 6}, "mean_difference": -0.0245, "mean_absolute_difference_as_percent_of_the_mean_size": 7.9, "mean_absolute_difference_in_changes_between_members_as_percent_of_their_mean_size": 17.9}}}, {"quantity": "adsorption energy, in eV", "methods_and_checks": ["Plane-wave PAW in the DFT code. Sites and paths were searched on a learned potential that was corrected to each member's first method, and were converged in every semilocal one, while any hybrid's values are single points. An adsorption energy is from the clean slab and the free atom, and is negative where the atom binds. Against 26 measured adsorption energies of metal atoms, nearly all on metals, r²SCAN+rVV10's median error is 26% (0.53 eV; always guessing the measured median gives 15%), and it binds too strongly in 21. That misses our mark of 10%."], "members": [{"member": "Al", "r²SCAN+rVV10": -4.05, "PBEsol": -4.003, "RPBE": -3.371}, {"member": "Ti", "note": "Its own record lists a doubt.", "r²SCAN+rVV10": -4.626, "PBEsol": -5.397, "RPBE": -4.444}, {"member": "Mn", "r²SCAN+rVV10": -3.46, "PBEsol": -3.863, "RPBE": -3.022}, {"member": "Co", "note": "Its own record lists a doubt.", "r²SCAN+rVV10": -4.664, "PBEsol": -5.617, "RPBE": -4.369}, {"member": "Ni", "r²SCAN+rVV10": -4.954, "PBEsol": -5.602, "RPBE": -4.544}, {"member": "Cu", "r²SCAN+rVV10": -4.096, "PBEsol": -4.031, "RPBE": -3.265}, {"member": "Mo", "r²SCAN+rVV10": -4.891, "PBEsol": -5.926, "RPBE": -4.745}, {"member": "Ru", "r²SCAN+rVV10": -6.914, "PBEsol": -7.791, "RPBE": -6.42}, {"member": "Ag", "r²SCAN+rVV10": -3.451, "PBEsol": -3.379, "RPBE": -2.59}, {"member": "W", "r²SCAN+rVV10": -6.543, "PBEsol": -7.35, "RPBE": -6.137}, {"member": "Ir", "r²SCAN+rVV10": -8.436, "PBEsol": -9.013, "RPBE": -7.626}, {"member": "Pt", "r²SCAN+rVV10": -7.594, "PBEsol": -7.718, "RPBE": -6.544}, {"member": "Au", "r²SCAN+rVV10": -4.773, "PBEsol": -4.628, "RPBE": -3.692}], "agreement": {"margin": 0.02, "all methods": {"on_each_member's_sign": {"agree": 13, "disagree": 0}, "on_each_pair's_order": {"agree": 70, "disagree": 6, "too_close_to_tell": 2}}, "PBEsol against r²SCAN+rVV10": {"on_each_member's_sign": {"agree": 13, "disagree": 0}, "on_each_pair's_order": {"agree": 72, "disagree": 4, "too_close_to_tell": 2}, "mean_difference": -0.451, "mean_absolute_difference_as_percent_of_the_mean_size": 9.5, "mean_absolute_difference_in_changes_between_members_as_percent_of_their_mean_size": 28.6}, "RPBE against r²SCAN+rVV10": {"on_each_member's_sign": {"agree": 13, "disagree": 0}, "on_each_pair's_order": {"agree": 72, "disagree": 5, "too_close_to_tell": 1}, "mean_difference": 0.591, "mean_absolute_difference_as_percent_of_the_mean_size": 11.2, "mean_absolute_difference_in_changes_between_members_as_percent_of_their_mean_size": 20.7}}}]}